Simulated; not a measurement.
{"molecule": "GeMeI3", "what": "The cross section and rate for the ionisation of triiodo(methyl)germane by electrons, with its polarisability, in the gas", "formula": "CH3GeI3", "ligands": {"Me": "methyl"}, "about": "Each species is calculated as one molecule in vacuum, in its lowest form found. Molecules are chosen to fill series, and some have never been made.", "series": ["The ions of MMeI3, in the gas", "The ions of GeI3X, in the gas", "The ions of GeMeX3, in the gas", "The ions of GeMe₄₋ₙIₙ, in the gas", "The ions of GeMeIₙ, in the gas"], "method": {"structure": "The lowest form found of the neutral, a singlet, from starts that the learned potential OrbMol-v2 proposed. It was relaxed in ωB97X-D3(BJ), in PySCF.", "cross_section": "The binary-encounter-Bethe (BEB) model of Kim and Rudd (Phys. Rev. A 50, 3954), a formula with no fitted constant, on the binding and kinetic energies of Hartree–Fock orbitals from PySCF 2.15.1. Those are in def2-TZVP. The level with the largest share (67%) of the orbital that ωB97X-D3(BJ)'s ion lacks is moved to ωB97M-V's vertical ionisation energy, as is any that lies above that, and the others keep Hartree–Fock's energies, which are often too deep. The rates depend strongly on those levels, so they're rougher than the peak. It's the total over all the ions that a collision gives, but leaves out excitation followed by autoionisation. Orbitals of like energies are listed together. Atoms beyond Ne have that basis uncontracted, and SBKJC core potentials, after Huo and Kim (Chem. Phys. Lett. 319, 576). Ionisation from those cores is left out.", "on_G₀W₀'s_levels": "The same sum, on ωB97X-D3(BJ)'s orbitals in that basis, with their binding energies from PySCF's G₀W₀ (density-fitted, by analytic continuation), and with no level moved. Each estimates a band of the photoelectron spectrum, without spin–orbit coupling, though beyond about 20 eV a real band often breaks up into satellites. Levels that DFT puts deeper than 40 eV only keep DFT's energies, and are marked so. A level's make-up is Löwdin's, in the free atoms' orbitals.", "dipole_and_polarisability": "ωB97M-V without its VV10 term, in PySCF, with all electrons in x2c-TZVPPall and diffuse functions. The polarisability is the electronic part alone, from the dipole in small static fields."}, "checks_against_measurements": ["On 13 measured peak cross sections of main-group molecules (etchants, CO2 and halides of Si, Ga, Ge and Sn), BEB on Hartree–Fock's levels is off by a mean of 1.54 Å² (20.6%), and it misses the limits that were set beforehand (20% in values, 50% in their differences, and 85% of those with the right sign). Its mean signed error is -9.8%, and its largest is 3.71 Å². Its differences between related molecules are 38% off, and 10 of the 11 that are clearly not zero have the right sign. On those 13, BEB on G₀W₀'s levels is off by 22.7%, and misses the limits too. On 7 more (alcohols, oxides of nitrogen and C2H2), which are too few to judge, the two are off by 12.5% and 20.6%, or 16.1% and 19.5% with a rough value for SiMe4.", "The rates, and the cross sections away from the peak, aren't checked.", "On 240 measured photoelectron bands up to 20 eV, of 50 small closed-shell molecules with no metal (matched in order), G₀W₀ is off by a mean of 0.24 eV (1.6%) and at most 1.0 eV, which passes the limit of 3% that was set beforehand. On 58 measured first bands of closed shells, many with heavy atoms, G₀W₀ is off by a mean of 0.15 eV (1.3%) and at most 0.5 eV, which passes the limit of 3% that was set beforehand. Radicals' aren't checked.", "On 16 measured polarisabilities (of hydrides, halides, three metallocenes and OsO4), ωB97M-V is off by a mean of 0.31 Å³ (3.6%), which passes the limit of 6% that was set beforehand, as do its trends. It had no case like this one, so this counts as unchecked."], "vertical_ionisation_energy_eV": {"ωB97M-V": 9.41, "PBE0-D3(BJ)": 8.96, "r²SCAN-D4": 8.77, "B2GP-PLYP-D3(BJ)": 9.28, "CCSD(T)": 9.29}, "Hartree–Fock_orbitals_[binding_eV,kinetic_eV,electrons]": [[10.0, 14.1, 2, "moved to the ionisation energy"], [10.2, 13.9, 4], [10.5, 15.9, 2], [10.8, 12.9, 4], [12.5, 13.5, 4], [13.1, 18.0, 2], [16.3, 25.1, 4], [18.1, 14.4, 2], [24.4, 10.3, 4], [25.3, 15.6, 2], [27.1, 24.7, 2], [306.3, 435.9, 2]], "BEB_cross_section_Å²": {"10 eV": 0.137, "12 eV": 1.98, "15 eV": 5.82, "20 eV": 11.2, "30 eV": 17.4, "50 eV": 21.0, "70 eV": 20.8, "100 eV": 19.1, "200 eV": 14.0, "500 eV": 7.68, "1000 eV": 4.53}, "its_peak": {"eV": 56, "Å²": 21.2}, "BEB_rate_coefficient_for_Maxwellian_electrons_m³_per_s": {"kT = 2 eV": {"value": 9.6e-16, "with_the_methods'_highest_and_lowest_ionisation_energies": [9.6e-16, 1.1e-15]}, "kT = 3 eV": {"value": 7.2e-15, "with_the_methods'_highest_and_lowest_ionisation_energies": [7.2e-15, 7.8e-15]}, "kT = 5 eV": {"value": 4.1e-14, "with_the_methods'_highest_and_lowest_ionisation_energies": [4.1e-14, 4.3e-14]}, "kT = 10 eV": {"value": 1.8e-13, "with_the_methods'_highest_and_lowest_ionisation_energies": [1.8e-13, 1.9e-13]}}, "on_G₀W₀'s_levels": {"G₀W₀_levels_[binding_eV,kinetic_eV,electrons,make-up]": [[9.6, 14.3, 2, "100% I 5p"], [9.8, 14.1, 4, "99% I 5p"], [10.0, 16.7, 2, "84% I 5p"], [10.3, 13.1, 4, "99% I 5p"], [11.9, 14.1, 4, "67% I 5p, 21% Ge 4p"], [12.3, 18.2, 2, "34% I 5p, 31% C 2p"], [15.2, 25.0, 4, "57% C 2p, 33% H 1s"], [16.6, 14.7, 2, "31% Ge 4s, 24% I 5p"], [21.2, 10.5, 4, "87% I 5s"], [22.3, 23.8, 2, "38% I 5s, 29% C 2s"], [23.3, 17.0, 2, "34% I 5s, 23% Ge 4s"], [280.3, 435.5, 2, "99% C 1s", "DFT's"]], "BEB_cross_section_Å²": {"10 eV": 0.196, "12 eV": 2.55, "15 eV": 6.87, "20 eV": 12.7, "30 eV": 19.5, "50 eV": 23.2, "70 eV": 22.8, "100 eV": 20.8, "200 eV": 15.1, "500 eV": 8.25, "1000 eV": 4.86}, "its_peak": {"eV": 55, "Å²": 23.2}, "BEB_rate_coefficient_for_Maxwellian_electrons_m³_per_s": {"kT = 2 eV": 1.2e-15, "kT = 3 eV": 8.6e-15, "kT = 5 eV": 4.8e-14, "kT = 10 eV": 2.1e-13}, "agreement": "Its first level, at 9.55 eV, is 1% below ωB97M-V's vertical ionisation energy without its spin–orbit shift. Its peak is 10% above that on Hartree–Fock's levels, and its rate at kT = 3 eV is 20% above theirs."}, "in_ωB97M-V": {"dipole_moment_D": 1.85, "mean_polarisability_Å³": 22.4}, "atoms_in_ωB97X-D3(BJ)_Å": "Ge 0.000 0.000 0.000; C -1.146 0.575 1.448; H -1.722 -0.279 1.805; H -1.820 1.350 1.081; H -0.528 0.970 2.254; I 1.303 1.915 -0.879; I 1.581 -1.735 0.792; I -1.353 -0.949 -1.846", "run_times": ["ωB97X-D3(BJ) relaxations of a neutral species, with its vibrations, and its single points in four functionals and with spin–orbit coupling, and its ions at that structure, its Hartree–Fock orbitals and its dipole in small fields, in PySCF (8 atoms): 1,129 s on 8 vCPUs (AMD EPYC).", "ωB97X-D3(BJ) single points of a neutral and its cation, with the neutral's Hartree–Fock orbitals and G0W0 levels, in PySCF (8 atoms): 134 s on 8 vCPUs (Intel Xeon)."]}